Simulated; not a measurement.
{"formula": "YCoSn", "space_group": "C2/m", "property": "magnetocrystalline anisotropy and orbital moments", "method": {"name": "r²SCAN with spin–orbit coupling, in the projected form, by second variation, summed by tetrahedra", "program": "dft", "known_error": "On 20 ferromagnetic metals in our tests, given their measured structures and orders, it had the measured easy direction for 16 and the anisotropy constant within a factor of two for 10, but another order can reverse its sign. r²SCAN has no unique form for spins that can tilt. On 60 random magnets with small cells, in the DFT code but with smearing, older PAW data and coarser k-meshes, the spin–orbit part in its multicollinear form, which we trust less, differed from the projected form's by a median of 21%, and had the other sign for 6. In the projected form, second variation came within 10% of self-consistent runs for 56 of the 58 of those that had both."}, "notes": ["The anisotropy is for 0 K, and includes the dipolar energy. We haven't tested the orbital moments against measurements.", "The remaining notes are on the crystal's structure and ground state.", "r²SCAN puts the magnetic metals Cr, Fe and Co too low in energy beside many of their compounds, so one that has been made can seem unstable, most of all where that element is among its competing phases."], "caution": "The crystal's structure or ground state is in some doubt; see the notes after the results.", "structure": {"cell": {"a": 11.447, "b": 4.343, "c": 5.106, "beta": 100.51}, "sites": [["Y", "4i", 0.1291, 0, 0.3138], ["Co", "4i", 0.2076, 0, 0.855], ["Sn", "4i", 0.4035, 0, 0.2004]], "relaxed_in": "r²SCAN", "starting_structure": "a calculated one from the Alexandria database"}, "values": {"anisotropy_constant_MJ_per_m3": 0.32, "anisotropy_energy_meV_per_magnetic_atom": 0.12, "easy_axis": "[−0.23 0 1]", "hard_axis": "b", "direction_is_clear_of_the_k_point_error": true, "orbital_moments_μB": {"spins along [−0.23 0 1]": {"Co": 0.056}, "spins along [0.71 0 1]": {"Co": 0.042}}}, "ground_state": {"method": "r²SCAN", "program": "dft", "energy_above_hull_meV_per_atom": 191, "magnetic_order": "antiferromagnetic"}, "notes_on_the_results": {"notes": ["In the calculated order, spins are opposed in all of the Co–Co pairs at 2.71 Å. The real crystal's pattern can be another.", "Spin–orbit coupling is added to the collinear state by second variation. In r²SCAN the spin moments within atomic spheres are Co ±0.72 μB.", "The easiest direction is [−0.23 0 1]. Spins along [0.71 0 1] cost 0.125 meV per magnetic atom more, and along b, the hardest, 0.157. The barrier between the first two is K = 0.321 MJ/m³, to within about 0.055 from the k-points and how they are summed.", "In meV per magnetic atom, the energy along [0.71 0 1] less that along [−0.23 0 1] is made of +0.138 from spin–orbit coupling in second variation with smearing, −0.013 from removing the smearing and +0.000 from the dipolar fields between the atoms (without a sample's shape). Half the change in each element's spin–orbit energy is Y +0.008, Co +0.079, Sn +0.043. That splits what two elements cause together equally between them, and would add up to the first part if second order were exact.", "Orbital moments are means over a site's atoms, projected on orthogonalised (Löwdin) atomic orbitals, in second variation, and positive where parallel to the atom's spin.", "The dipolar part is summed over the spin density of the run without spin–orbit coupling. It leaves out each atom's field on itself, taking an atom to be all the points that lie nearest to it. With touching spheres as the atoms, it would be −0.001 meV per magnetic atom, in place of +0.000.", "In its projected form, r²SCAN sees the spin density only along the direction that is being tested, so a tilt of the spins away from that direction has no exchange field.", "The finest k-mesh has 10,368 points. The directions' energies are summed on it by tetrahedra, which have no smearing but converge more slowly with the k-mesh. The density, the spin and orbital moments and the elements' shares have a Gaussian smearing of 0.1 eV. The PAW data and the cutoff, of 561 eV, are the defaults of the DFT code.", "The remaining notes are on the crystal's structure and ground state.", "Another structure of this formula, one from the Materials Project in space group Pnma, lies 125 meV per atom below the crystal.", "DFT often gives a metal weak moments that the real one lacks, so this one's may not be real."]}, "run_times": {"this_property": ["r²SCAN single point (6 atoms, 384 k-points, spin-polarised): 82 s on 4 vCPUs (Intel Xeon).", "NumPy and SciPy, dipolar sum over the spin density: 3 s on 4 vCPUs (Intel Xeon).", "r²SCAN single point with force-theorem magnetic anisotropy, continued from the converged state, 2 runs (6 atoms, 384 k-points, spin-polarised): 7.2 min (3,072-point k-mesh for the non-self-consistent bands) and 21 min (10,368-point k-mesh for the non-self-consistent bands) on 4 vCPUs (Intel Xeon).", "Together these used 2.0 vCPU-hours."]}}